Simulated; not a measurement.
{"material": "amorphous Ge₄₅Te₅₅", "nominal_atomic_percent": {"Ge": 45.0, "Te": 55.0}, "how_its_cells_were_made": "A learned potential (a NEP) cooled 6 melts of about 100 atoms (starting temperature 1200 K) at 0.7 to 6.3 K/ps, under 0.3 GPa, and another, PET-MAD, annealed them. VASP, in r²SCAN+rVV10 without spin, then relaxed each glass's atoms and volume at 0 K. The melts were cooled under a load, which was chosen to bring six trial glasses near their measured densities. So fast a quench leaves more disorder than a real glass has, and the composition may really crystallise or unmix.", "cell": "Number 1 of 6. One cell's values scatter about the glass's.", "atoms_in_the_cell": {"Ge": 45, "Te": 55}, "structure": {"method": "A learned potential's quench, last relaxed in r²SCAN+rVV10 by our DFT code.", "cubic_cell_side_angstrom": 14.589, "positions_angstrom": {"Ge": [[4.06, 9.9, 2.41], [1.29, 0.4, 9.96], [10.3, 13.63, 9.14], [4.68, 8.43, 12.0], [0.88, 9.54, 7.21], [10.35, 14.26, 12.79], [3.73, 9.51, 4.85], [7.63, 10.83, 10.72], [4.46, 7.93, 0.85], [14.56, 1.23, 2.13], [10.08, 6.14, 7.32], [14.0, 0.14, 11.87], [4.71, 3.53, 0.54], [1.81, 10.43, 13.81], [12.62, 9.1, 10.24], [13.96, 5.81, 8.46], [12.48, 6.58, 6.6], [13.75, 11.49, 13.64], [0.26, 2.73, 12.47], [8.15, 10.35, 3.04], [3.87, 0.52, 12.35], [5.63, 5.39, 3.58], [2.2, 11.84, 11.57], [7.14, 4.16, 6.76], [7.25, 9.72, 14.25], [11.68, 3.47, 13.5], [0.62, 4.6, 1.39], [8.29, 2.08, 9.38], [1.34, 13.68, 5.07], [9.57, 1.29, 7.36], [12.8, 7.48, 13.41], [6.36, 10.1, 8.55], [11.22, 3.17, 4.67], [12.58, 4.77, 10.28], [9.1, 12.33, 7.03], [11.82, 13.18, 4.81], [4.49, 7.12, 7.57], [7.54, 2.51, 13.02], [5.07, 13.36, 5.17], [6.54, 4.89, 10.38], [3.25, 1.73, 3.72], [11.86, 10.06, 7.94], [6.46, 12.59, 12.19], [12.13, 9.61, 1.9], [11.4, 6.01, 2.08]], "Te": [[2.22, 7.89, 13.49], [13.22, 11.83, 3.02], [3.93, 9.65, 9.55], [8.98, 4.14, 2.46], [4.61, 4.76, 5.97], [2.04, 7.71, 5.63], [1.3, 4.16, 7.81], [11.24, 10.14, 14.0], [7.16, 4.8, 0.15], [3.34, 6.05, 2.3], [8.1, 0.09, 11.08], [2.55, 14.04, 2.63], [2.06, 13.71, 13.54], [13.02, 0.95, 4.8], [9.41, 9.66, 7.12], [4.97, 5.34, 12.33], [11.08, 3.54, 7.4], [6.48, 12.64, 7.51], [5.77, 2.78, 8.99], [10.37, 8.35, 3.31], [3.19, 0.88, 6.22], [7.17, 8.02, 1.65], [1.12, 3.28, 3.82], [7.58, 1.7, 5.69], [5.77, 11.9, 2.65], [7.79, 8.5, 11.98], [9.0, 4.11, 10.96], [9.69, 1.81, 14.51], [13.81, 7.6, 1.39], [9.24, 13.05, 4.45], [5.5, 0.88, 14.34], [12.72, 3.35, 1.46], [11.66, 1.02, 10.84], [5.63, 2.64, 2.97], [13.05, 14.06, 14.31], [1.67, 10.77, 1.87], [10.2, 11.39, 10.82], [8.93, 11.59, 0.67], [12.45, 12.63, 7.4], [13.18, 9.01, 5.85], [0.49, 7.99, 9.4], [10.95, 6.96, 10.02], [1.71, 2.46, 0.11], [3.11, 11.74, 6.16], [10.6, 6.05, 13.9], [14.38, 1.89, 8.41], [13.92, 12.03, 11.01], [13.02, 5.23, 4.44], [14.45, 5.5, 12.22], [8.56, 5.76, 4.73], [5.99, 8.73, 5.96], [2.64, 2.49, 11.01], [7.06, 6.88, 8.81], [4.56, 13.39, 10.49], [4.84, 10.84, 13.69]]}}, "density": {"method": "The volume that VASP's r²SCAN+rVV10 gave after the learned potential's quench.", "known_error": "It was about 4% under the measured density in 32 chalcogenide glasses and films.", "g_per_cm3": 5.5}, "thermal_conductivity": {"method": "Calculated by the harmonic theory of Allen and Feldman, in r²SCAN+rVV10 without spin, by our plane-wave PAW DFT code. That relaxed the cell's atoms again at its volume, to 0.003 eV/Å, and found its force constants by perturbation theory, at 300 eV and Γ. They were interpolated to 4×4×4 wavevectors. The long-ranged forces of the Born charges are left out in this cell, where the filled and empty levels at that k-point, which may be a defect's, lie within 0.5 eV, and the levels there are smeared by 0.05 eV. A mode's diffusivity sums its couplings to the others by the heat flux, and we gave that sum's delta function a Gaussian's standard deviation of 0.31 meV, which is four spacings of the lower half of the modes. The modes have Bose–Einstein statistics, and the structure is frozen at every temperature. Anharmonicity, the long free paths of sound waves, any electrons' heat and a film's interfaces are left out.", "known_error": "It usually reads low, and it failed its check on changes. For about 35 chalcogenide glasses and films at room temperature, it gave a median of about 0.75 of the measured value, and 0.6 to 1.15 for eight in ten. Most bulk selenides read about 0.7, as did Ge₂Sb₂Te₅, the best-measured film, while one laboratory's films and two Te-rich glasses mostly read high. It followed the changes among bulk Ge–Ga–Se glasses, but among like tellurides it did worse than assuming none. Other temperatures are unchecked, and many such glasses soften or crystallise below 600 K.", "at_300_k_w_per_m_k": 0.167, "along_x_y_and_z_at_300_k_w_per_m_k": [0.174, 0.166, 0.161], "by_temperature_w_per_m_k": {"100 K": 0.156, "150 K": 0.162, "200 K": 0.165, "250 K": 0.166, "300 K": 0.167, "400 K": 0.168, "500 K": 0.168, "600 K": 0.168}}, "notes_on_the_results": {"remarks": ["4 of the 6 melts showed Bragg peaks at first, and ended amorphous only when cooled again, faster."]}, "run_times": ["r²SCAN+rVV10 relaxation, perturbation theory and Allen–Feldman sums in our DFT code (100 atoms): 1,394 s on 16 vCPUs (AMD EPYC)."]}